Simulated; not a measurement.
{"formula": "Ge2ON2", "space_group": "Imm2", "property": "refractive index and optical absorption", "method": {"name": "r²SCAN by independent particles, moved to HSE06's gap, without excitons, local fields, phonons or spin–orbit coupling", "program": "dft", "known_error": "In our tests on 54 crystals with direct gaps over 1.2 eV, it missed the refractive index measured below the gap by 3% on average, while Abbe numbers were about a quarter too high, and absorption near the edge was often only half the measured."}, "notes": ["The remaining notes are on the crystal's structure and ground state.", "The gap in r²SCAN is typically 20 to 30% too narrow, by our tests."], "caution": "The crystal's structure or ground state is in some doubt; see the notes after the results.", "structure": {"cell": {"a": 3.067, "b": 9.223, "c": 4.873}, "sites": [["Ge", "4d", 0, 0.1756, 0], ["O", "2a", 0, 0, 0.1405], ["N", "4d", 0, 0.2948, 0.3039]], "relaxed_in": "r²SCAN", "starting_structure": "a calculated one from the Alexandria database"}, "values": {"refractive_index_at_long_wavelengths": 1.91, "electronic_permittivity": 3.64, "refractive_index_at_589_nm": 1.94, "refractive_index_at_589_nm_by_polarisation": {"along a": 1.99, "along b": 1.88, "along c": 1.96}, "birefringence_at_long_wavelengths": 0.111, "birefringence_at_589_nm": 0.117, "abbe_number": 37, "onset_of_direct_absorption_at_1_per_μm_eV": 4.66, "onset_above_band_gap_eV": 0.41, "onset_of_direct_absorption_at_10_per_μm_eV": 5.45, "direct_absorption_at_589_nm_per_μm": 0, "efficiency_of_an_ideal_solar_cell_0.5_μm_thick_by_direct_absorption_percent": 0.0}, "measured": ["Measured on Ge2N2O (phase not stated): refractive index 1.8 (film, GeO2 layer nitrided by long ammonia anneal)."], "ground_state": {"method": "r²SCAN", "program": "dft", "energy_above_hull_meV_per_atom": 31, "magnetic_order": "none"}, "notes_on_the_results": {"notes": ["Every transition is moved up by 1.01 eV, which makes the least direct gap 4.62 eV, as in HSE06. The band gap in HSE06 is 4.25 eV, and without phonons nothing is absorbed between the two.", "The transition across r²SCAN's least direct gap, at Γ, is allowed: its Kane energy 2|p|²/m is 1.63 eV, as a mean over polarisations (0.00 along a, 0.00 along b and 4.9 along c).", "Some polarisation reaches 1 per μm at 4.62 eV, and at 5.00 eV all of them do, a spread of 0.38 eV. By axis, it is first reached at 5.00 eV along a, 5.00 eV along b and 4.62 eV along c.", "Up to 12 eV, the mean ε₂, smoothed by 0.1 eV, has peaks of 3.6 at 7.4 eV, 4.2 at 8.4 eV, 5.0 at 9.6 eV and 5.0 at 10.4 eV.", "The onsets share the error of HSE06's gap. In our tests on crystals other than halides to which it gave 4 to 6 eV, HSE06 missed 14 measured band gaps by 0.4 eV on average, nearly always too narrow, and 28 edges of absorption by as much, either way.", "The remaining notes are on the crystal's structure and ground state.", "Another structure of this formula, a measured one (COD 1001224) in space group Cmc2_1, lies 26 meV per atom below the crystal."]}, "run_times": {"this_property": ["HSE06 single point with band energies (5 atoms, 72 k-points, bands at 1 k-point): 8 s on 16 vCPUs (AMD EPYC).", "r²SCAN single point with independent-particle optics, 2 runs (5 atoms, 243 k-points): 9 s (1 k-point for the optics, 10 empty bands) and 42 s (16 empty bands, k·p interpolation between the k-points) on 4 vCPUs (AMD EPYC).", "Together these used 5.5 vCPU-minutes."]}}